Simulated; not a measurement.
{"formula": "Ba2Y2CuPtO8", "space_group": "Pnma", "property": "electric field gradients and quadrupole couplings", "method": {"name": "r²SCAN+U (U = 3 eV on Cu)", "program": "dft", "known_error": "In our tests on 74 crystals, none a known magnet or with a U, 83 quadrupole couplings lay typically 10% from the measured ones, but small ones can be far off, and in four salts with nearly degenerate d orbitals Fe's Mössbauer splittings were mostly 1.6 to 3 times too large."}, "notes": ["The gradients are for atoms at rest. Vzz is the tensor's principal value of largest size. A coupling is the size of eQVzz/h, for the isotope's tabulated quadrupole moment Q (Stone, IAEA, INDC(NDS)-0833, 2021). A site's number counts its element's sites in the structure's order.", "Spin–orbit coupling is left out, which can move the gradients at and beside Pt. In our tests it moved some heavy elements' by next to nothing, and Bi's in Bi₂Se₃ by over half.", "The gradients are those of the magnetic state, whose order, uneven filling of the orbitals or slight distortion can give a site a gradient or an asymmetry that the structure's symmetry forbids. Where it makes a site's atoms differ, the largest is given. An NQR line leaves out the hyperfine field of that order, which would split it.", "The remaining notes are on the crystal's structure and ground state.", "In our tests on ten oxides and oxychlorides of divalent Cu, the gap in r²SCAN with a U missed measured ones by 0.4 eV on average, and was from 1.0 too narrow to 0.4 too wide.", "With spin–orbit coupling a gap in r²SCAN+U is usually too narrow, so it needn't be nearer the real one than the gap without.", "r²SCAN+U can choose the wrong magnetic order, or give one to a crystal that really has none.", "Where Cu is beyond divalent, the gap and the moments can be false: r²SCAN with a U gave both to LaCuO₃, whose films are paramagnetic metals (Wang et al., arXiv:2504.07369, 2025)."], "caution": "The crystal's structure or ground state is in some doubt; see the notes after the results.", "structure": {"cell": {"a": 13.22, "b": 5.682, "c": 10.336}, "sites": [["Ba", "4c", 0.0768, 0.25, 0.0903], ["Ba", "4c", 0.2928, 0.25, 0.8125], ["Y", "4c", 0.083, 0.25, 0.4845], ["Y", "4c", 0.3578, 0.25, 0.1872], ["Cu", "4c", 0.0392, 0.25, 0.7676], ["Pt", "4c", 0.3062, 0.25, 0.4664], ["O", "4c", 0.2045, 0.25, 0.3141], ["O", "4c", 0.4109, 0.25, 0.608], ["O", "8d", 0.0077, 0.0079, 0.637], ["O", "8d", 0.1136, 0.5069, 0.8623], ["O", "8d", 0.2179, 0.0101, 0.5558]], "relaxed_in": "r²SCAN+U (U = 3 eV on Cu)", "starting_structure": "a measured one from the Crystallography Open Database"}, "values": {"sites": {"Ba1": {"Vzz_1e21_V_per_m2": -6.73, "asymmetry": 0.27, "isotope": "137Ba", "quadrupole_coupling_size_MHz": 38.4, "highest_NQR_line_MHz": 19.4}, "Ba2": {"Vzz_1e21_V_per_m2": 14.5, "asymmetry": 0.55, "isotope": "137Ba", "quadrupole_coupling_size_MHz": 82.6, "highest_NQR_line_MHz": 43.3}, "Y1": {"Vzz_1e21_V_per_m2": -0.99, "asymmetry": 0.8}, "Y2": {"Vzz_1e21_V_per_m2": 4.78, "asymmetry": 0.1}, "Cu": {"Vzz_1e21_V_per_m2": -17.4, "asymmetry": 0.03, "Vzz_axis": "towards a neighbouring O", "isotope": "63Cu", "quadrupole_coupling_size_MHz": 92.8, "highest_NQR_line_MHz": 46.4}, "Pt": {"Vzz_1e21_V_per_m2": null}, "O1": {"Vzz_1e21_V_per_m2": 10.9, "asymmetry": 0.23, "isotope": "17O", "quadrupole_coupling_size_MHz": 6.75, "highest_NQR_line_MHz": 2.0}, "O2": {"Vzz_1e21_V_per_m2": 15.1, "asymmetry": 0.03, "isotope": "17O", "quadrupole_coupling_size_MHz": 9.37, "highest_NQR_line_MHz": 2.81}, "O3": {"Vzz_1e21_V_per_m2": 4.97, "asymmetry": 0.38, "isotope": "17O", "quadrupole_coupling_size_MHz": 3.08, "highest_NQR_line_MHz": 0.899}, "O4": {"Vzz_1e21_V_per_m2": 14.0, "asymmetry": 0.09, "isotope": "17O", "quadrupole_coupling_size_MHz": 8.69, "highest_NQR_line_MHz": 2.6}, "O5": {"Vzz_1e21_V_per_m2": 11.3, "asymmetry": 0.17, "isotope": "17O", "quadrupole_coupling_size_MHz": 7.0, "highest_NQR_line_MHz": 2.09}}}, "ground_state": {"method": "r²SCAN+U", "program": "dft", "energy_above_hull_meV_per_atom": 0, "magnetic_order": "antiferromagnetic", "kind_of_order_is_decided_in_this_method": false}, "notes_on_the_results": {"notes": ["In 10²¹ V/m², Vzz comes out as −6.7 (asymmetry 0.37) at Pt. That isn't given as a value, since it's what is left of large parts that cancel, on which our codes have disagreed.", "Among the atoms of Cu, Vzz lies along 2 different directions.", "By Löwdin's projections, Cu's d orbitals hold 9.28 electrons, and dxy + dx²−y² − (dxz + dyz)/2 − dz² is −0.61, with z along the axis of Vzz. These counts move charge from anions to cations, so they compare only between sites with like neighbours, and to about 0.03 electron. A positive imbalance makes Vzz more positive, but uneven p orbitals, which aren't counted, often outweigh it.", "The remaining notes are on the crystal's structure and ground state.", "The magnetic order is undecided, since the lowest states are too close to rank with confidence.", "The gap depends on the order: in r²SCAN+U and on the same k-points, another state, with a net moment of 0.5 μB per formula unit, has a gap that is 0.07 eV narrower.", "The electrons with a U may settle in several states, and this is the lowest that a search found in this cell.", "The ground state's band edges weren't searched for again with spin–orbit coupling, so its gap with that may be too wide."]}, "run_times": {"this_property": ["r²SCAN+U single point with electric field gradients (56 atoms, 60 k-points, spin-polarised): 4.8 min on 16 vCPUs (AMD EPYC).", "r²SCAN+U single point (56 atoms, 60 k-points, spin-polarised): 5.1 min on 16 vCPUs (AMD EPYC).", "Together these used 2.6 vCPU-hours."]}}